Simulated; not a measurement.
{"formula": "Ir2Cu3", "space_group": "R-3m", "property": "Bader charges", "method": {"name": "r²SCAN, with Bader's analysis of the density", "program": "our DFT code", "known_error": "In our tests on over 100 crystals, our DFT code's and VASP's mean charges of an element differed by 0.01 e in the median, and by about 0.3 e at most, in perchlorates, where our DFT code's match a calculation with all the electrons."}, "notes": ["Sites are numbered by element in the order of the structure's list, and are given only where an element's atoms differ by 0.05 e or more.", "A Bader charge is not an oxidation state: in a salt it's usually smaller, and in an alloy it also counts how the atoms share the space.", "Our own script averages the atoms' charges, and gives any maximum of the density on a bond between two like atoms of a non-metal or metalloid to those atoms.", "Electrons between the atoms, as in an electride, count as an atom's unless the density has a maximum there.", "The values leave out spin–orbit coupling."], "values": {"mean_charges_e": {"Ir": -0.13, "Cu": 0.09}, "charges_of_unlike_sites_e": {"Cu1": 0.0, "Cu2": 0.13}, "mean_basin_volumes_Å3": {"Ir": 14.7, "Cu": 11.7}}, "structure": {"cell": {"a": 2.665, "c": 31.369}, "sites": [["Ir", "6c", 0, 0, 0.2018], ["Cu", "3a", 0, 0, 0], ["Cu", "6c", 0, 0, 0.3965]], "relaxed_in": "r²SCAN", "starting_structure": "a calculated one from the Alexandria database"}, "ground_state": {"method": "r²SCAN", "program": "our DFT code", "energy_above_hull_meV_per_atom": 66, "magnetic_order": "none"}, "run_times": {"this_property": ["Our DFT code, r²SCAN single point with Bader charges (5 atoms, 1,600 k-points): 18 s on 4 vCPUs (AMD EPYC)."]}}